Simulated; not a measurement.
{"formula": "Pb3SnTe4", "space_group": "Pm-3m", "property": "spin–orbit splittings at the band edges", "method": {"name": "r²SCAN with spin–orbit coupling", "program": "dft", "known_error": "In our tests on 11 semiconductors with no atom heavier than tellurium, r²SCAN's split-off energies were typically 5% under the measured ones (in Carrier and Wei, arXiv:cond-mat/0403409), while its gaps are usually too narrow, and its spin splittings have had only one test against measurement (Sakano et al., arXiv:1205.3005)."}, "notes": ["The bands, and so the gap, were made self-consistent with spin–orbit coupling, with no atom moved.", "The remaining notes are on the crystal's structure and ground state.", "Without spin–orbit coupling, the gap in r²SCAN+rVV10 of a compound of Pb, Bi or Po can be far wider than the real one, as it is in PbTe and Bi₂Te₃.", "With spin–orbit coupling a gap in r²SCAN+rVV10 is usually too narrow, so it needn't be nearer the real one than the gap without."], "values": {"r²SCAN_gap_without_the_coupling_eV": 0.23, "r²SCAN_gap_with_the_coupling_eV": 0.0}, "structure": {"cell": {"a": 6.454}, "sites": [["Pb", "3c", 0, 0.5, 0.5], ["Sn", "1a", 0, 0, 0], ["Te", "1b", 0.5, 0.5, 0.5], ["Te", "3d", 0.5, 0, 0]], "relaxed_in": "r²SCAN+rVV10", "starting_structure": "an ordered model of a disordered alloy, made by putting other elements into a structure from the Materials Project or the Crystallography Open Database and relaxing it with the learned potential PET-OMat"}, "ground_state": {"method": "r²SCAN+rVV10", "program": "dft", "energy_above_hull_meV_per_atom": 5, "magnetic_order": "none"}, "notes_on_the_results": {"notes": ["With the coupling any gap is under 0.05 eV in this functional, so there are no band edges to tell of."]}, "run_times": {"this_property": ["r²SCAN single point, 2 runs (8 atoms): 3 s (32 k-points) and 5 s (128 k-points) on 4 vCPUs (AMD EPYC).", "r²SCAN single point with band energies, 3 runs (8 atoms, 5×5×5 k-mesh): from 4 s (bands at 2 k-points) to 10 s (bands at 36 k-points) on 4 vCPUs (AMD EPYC), summing to 19 s.", "r²SCAN+SOC single point with band energies (8 atoms, 54 k-points, with a search for the band edges over many further k-points): 9 s on 16 vCPUs (AMD EPYC).", "Together these used 4.2 vCPU-minutes."]}}